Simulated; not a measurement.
{"defect": "O in place of N", "place": "4.3 Å inside the electrode from interface 1", "stack": "amorphous ZrO₂ between TiN(001) electrodes with 5.2 more O per nm²", "series": ["O in place of N, in a stack of amorphous ZrO₂ between TiN(001) electrodes with 5.2 more O per nm², by its depth"], "model": "The clean cell has 298 atoms and an area of 116 Å², with sides of 10.8 and 10.8 Å. It repeats the electrode and the oxide with no vacuum, so it's a shorted capacitor with two interfaces, whose outer planes of metal are 19.7 Å apart. The electrode is 5 atomic planes of rock-salt TiN(001). It has r²SCAN's lattice. The oxide has 6 O atoms beyond its formula for each interface. So thin a glass lies partly in layers along the electrodes. The learned potential PET-MAD melted the oxide and cooled it over 19 ps to its bulk's density, with springs that kept the electrode whole and the layers from mixing. r²SCAN took the lowest of 3 such stacks, tried 28 local disturbances on it (none of the last round lowered it by over 0.06 eV), and relaxed its atoms and period. It is one model, and a real interface has many structures. A barrier comes from a straight line through the oxide's inner potentials, extended towards the metal, though in a glass they can bend. ", "method": "Plane-wave PAW DFT, with waves that fade out about a cutoff of 510 eV and end at 561, a shifted 2×2×1 k-mesh and 0.2 eV of Gaussian smearing, extrapolated to none. The meta-GGA r²SCAN relaxed all the atoms. The screened hybrid HSE06, the meta-GGA LAK and the GGA PBEsol are single points on its structures. Each functional's last run had a search for lower electronic states, and a free spin unless a note says otherwise. A hybrid gives the oxide the widest gap of these, and is the least suited to the metal. The learned potential PET-MAD relaxed 11 starts at this site. r²SCAN relaxed 1 of the resulting forms. Before r²SCAN's lowest form was chosen, another learned potential relaxed 64 distortions of the best so far, which gave no new form to try. The lattice is the clean stack's. Every formation energy includes r²SCAN's step to a 4×4×1 mesh, which is +0.08 eV. The oxide's band edges are its bulk's in the same functional, lined up by the potential at its inner atoms. A glass's lie in the tails of its bands. The cell is neutral, so any charge on the defect comes from the electrodes, whose Fermi level sets it. Every value is for this cell's 8.6 × 10¹³ defects per cm², with no correction to a lone defect. Inside the oxide that density favours smaller charges, lowers a positive defect's levels and raises a negative one's. No value has vibrations or temperature.", "known_errors": "Against 10 measured barriers for electrons, in stacks with stoichiometric interfaces, HSE06 was 1.34 eV off on average (42% of their size), mostly too low. That failed our check, as it did no better between like cases than predicting no change. Against 8 measured barriers for electrons, in stacks with oxidised interfaces, HSE06 was 0.80 eV off on average (25% of their size), mostly too low. That failed our check, as it did no better between like cases than predicting no change. A defect's shift of the barrier had the measured sign in 9 of 9 cases in HSE06, as a median over sites, though 7 of those medians were under 0.1 eV. No formation energy or size of a shift was checked. Where this model's barriers differ from a real gate's, a defect inside the oxide can take another charge there, and its energy differs by about its charge times that. In r²SCAN, doubling the cell's area (at one k-point) lowered the formation energies of charged defects inside the oxide by 0.07 to 0.21 eV in HfO₂ (four cases, averaging 3.5% of their mean size) and by 0.4 to 0.5 eV in SiO₂ (three, 23%). It moved two in amorphous Al₂O₃ by −0.1 and +0.7 eV, the second of which had rebuilt the small cell's glass, and two at an interface by up to 0.06 eV. A harder search, from other random starts, agreed within 0.02 eV in 22 of 23 sampled cases, and lowered one O vacancy in a glass by 1.4 eV (23%). Both used only PET-MAD. Further starts from another learned potential lowered 5 of 50 cases by over 0.1 eV, by a median of 0.4 eV (19%) and up to 4.8, and the method says whether this case had those. No search annealed, so a lower form can still be missed, above all in a glass.", "conventions": "A formation energy exchanges atoms with O₂ molecules and N₂ molecules. Edges and peaks count from the Fermi level, and the near atoms' places from the defect, with z rising through the oxide from interface 1 to 2. The barrier runs from the Fermi level to the oxide's conduction edge. The bands' shift fades towards a far electrode because the two are shorted. The barrier's shift follows that of the bands back to the nearer interface, and a positive one raises the electrode's effective work function.", "the_site_in_the_clean_stack_in_r²SCAN": [{"atom": "N75", "bonds_angstrom": ["Ti 2.09", "Ti 2.11", "Ti 2.11", "Ti 2.11", "Ti 2.12", "Ti 2.12"], "bader_charge": -1.85}], "formation_energy_eV": {"HSE06": -1.44, "LAK": -1.57, "r²SCAN": -1.55, "PBEsol": -1.44}, "electron_barrier_of_the_clean_interface_eV": {"HSE06": 2.13, "LAK": 1.77, "r²SCAN": 1.78, "PBEsol": 1.55}, "shift_of_that_barrier_eV": {"HSE06": 0.0, "LAK": -0.01, "r²SCAN": -0.01, "PBEsol": -0.01}, "agreement_of_the_functionals": {"formation_energy": "the same sign in all, with a spread of 0.13 eV, or 9% of its mean size", "shift_of_the_barrier": "within 0.02 eV of zero in all, with a spread of 0.01 eV"}, "relaxed_structure": {"r²SCAN": {"bonds_angstrom": {"O299": {"Ti52": 2.19, "Ti104": 2.19, "Ti67": 2.2, "Ti77": 2.2, "Ti78": 2.21, "Ti76": 2.21}}, "largest_move_of_a_host_atom_angstrom": {"within 5 Å": 0.11, "beyond": 0.03}, "near_atoms_angstrom": {"O299": [0.0, 0.0, 0.0], "Ti52": [-0.05, 0.01, -2.19], "Ti104": [0.06, 0.01, 2.19], "Ti67": [0.4, -2.16, -0.04], "Ti77": [-0.42, 2.16, 0.0], "Ti78": [-2.16, -0.42, 0.0], "Ti76": [2.17, 0.42, -0.08], "N98": [2.08, 0.41, 2.08], "N103": [-2.06, -0.42, 2.11], "N59": [-2.48, 1.65, -0.07], "N69": [1.65, 2.48, -0.03], "N85": [0.41, -2.07, 2.11], "N63": [-1.66, -2.48, -0.05], "N99": [-0.41, 2.07, 2.12], "N56": [2.49, -1.66, -0.02], "N51": [-2.07, -0.41, -2.14], "N46": [2.07, 0.41, -2.14]}}}, "electrons": {"HSE06": {"oxide_edges_nearest_the_defect_in_the_clean_stack_eV": {"valence": -2.93, "conduction": 2.13}, "bader_charges": {"O299": -1.5, "Ti52": 1.97, "Ti104": 1.97, "Ti67": 1.82, "Ti77": 1.81, "Ti78": 1.84, "Ti76": 1.84}, "their_changes_from_the_clean_stack": {"Ti52": 0.01, "Ti104": 0.03, "Ti67": -0.02, "Ti77": -0.02, "Ti78": -0.02, "Ti76": -0.02}, "spin_on_the_near_atoms_muB": 0.0, "shift_of_the_oxide's_bands_eV_by_distance_from_that_interface": {"4 Å": -0.01, "7 Å": -0.01, "10 Å": -0.01, "13 Å": -0.02, "15 Å": -0.02}}, "LAK": {"oxide_edges_nearest_the_defect_in_the_clean_stack_eV": {"valence": -2.32, "conduction": 1.77}, "bader_charges": {"O299": -1.48, "Ti52": 1.98, "Ti104": 1.98, "Ti67": 1.85, "Ti77": 1.85, "Ti78": 1.87, "Ti76": 1.87}, "their_changes_from_the_clean_stack": {"Ti52": 0.01, "Ti104": 0.02, "Ti67": -0.02, "Ti77": -0.02, "Ti78": -0.02, "Ti76": -0.02}, "spin_on_the_near_atoms_muB": 0.0, "shift_of_the_oxide's_bands_eV_by_distance_from_that_interface": {"4 Å": -0.01, "7 Å": -0.01, "10 Å": -0.01, "13 Å": -0.01, "15 Å": -0.02}}, "r²SCAN": {"oxide_edges_nearest_the_defect_in_the_clean_stack_eV": {"valence": -2.21, "conduction": 1.78}, "bader_charges": {"O299": -1.47, "Ti52": 1.92, "Ti104": 1.92, "Ti67": 1.79, "Ti77": 1.78, "Ti78": 1.8, "Ti76": 1.8}, "their_changes_from_the_clean_stack": {"Ti52": 0.01, "Ti104": 0.03, "Ti67": -0.02, "Ti77": -0.02, "Ti78": -0.01, "Ti76": -0.02}, "spin_on_the_near_atoms_muB": 0.0, "shift_of_the_oxide's_bands_eV_by_distance_from_that_interface": {"4 Å": -0.01, "7 Å": -0.01, "10 Å": -0.01, "13 Å": -0.01, "15 Å": -0.01}}, "PBEsol": {"oxide_edges_nearest_the_defect_in_the_clean_stack_eV": {"valence": -1.93, "conduction": 1.55}, "bader_charges": {"O299": -1.41, "Ti52": 1.82, "Ti104": 1.82, "Ti67": 1.7, "Ti77": 1.69, "Ti78": 1.71, "Ti76": 1.71}, "their_changes_from_the_clean_stack": {"Ti52": 0.02, "Ti104": 0.03, "Ti67": -0.01, "Ti77": -0.01, "Ti78": -0.01, "Ti76": -0.01}, "spin_on_the_near_atoms_muB": 0.0, "shift_of_the_oxide's_bands_eV_by_distance_from_that_interface": {"4 Å": -0.01, "7 Å": -0.01, "10 Å": -0.01, "13 Å": -0.01, "15 Å": -0.01}}}, "run_times": ["search of the defect's forms with the learned potential PET-MAD (298 atoms): 159 s on 16 vCPUs (AMD EPYC).", "relaxation with r²SCAN, 2 runs (298 atoms): 122 to 365 s each on 16 vCPUs (AMD EPYC, Intel Xeon).", "single point with r²SCAN, 4 runs (298 atoms): 236 to 702 s each on 32 vCPUs (AMD EPYC, Intel Xeon).", "relaxations with a learned potential, and not DFT (298 atoms): 11 s on one shared H100.", "single point with HSE06, 2 runs (298 atoms): 178 to 185 s each on one H200.", "single point with LAK, 2 runs (298 atoms): 547 to 1,117 s each on 32 vCPUs (AMD EPYC).", "single point with PBEsol, 2 runs (298 atoms): 448 to 648 s each on 32 vCPUs (AMD EPYC, Intel Xeon)."]}